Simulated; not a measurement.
{"formula": "Rb2CdCl3F", "space_group": "Immm", "property": "relaxed structure and formation energy", "method": {"name": "r²SCAN+rVV10", "program": "dft"}, "notes": ["A learned potential took the relaxation's first steps, and DFT finished it. No distortion of lower symmetry was looked for, except any that an order of spins or orbitals brings, so the crystal may be unstable against one.", "The hull is built from a list of measured and predicted phases of these elements, in the same method. Most of those were relaxed by a learned potential and then loosely by DFT, which in a few left the potential's cell as it was.", "A label such as Cl1 counts that element's sites, in the structure's order.", "The formation energy is relative to bcc Rb, hcp Cd, Cl₂ molecules and F₂ molecules.", "Our list of phases has no other structure of this formula, so none was compared.", "The gap of a halide in r²SCAN+rVV10 is typically 25 to 35% too narrow, by our tests."], "values": {"formation_energy_eV_per_atom": -2.174, "energy_above_hull_meV_per_atom": 22, "cohesive_energy_eV_per_atom": 3.29, "band_gap_eV": 4.15, "gap_is_direct": false, "least_direct_gap_eV": 4.51, "density_g_per_cm3": 3.6, "volume_Å3_per_atom": 26.92, "magnetic_order": "none", "dimensions_of_bonding": 3, "is_polar": false, "nearest_neighbours_Å": {"Cd–F": 2.21, "Cd–Cl": 2.58, "Rb–Cl": 3.24}, "neighbours": {"Rb": "7 Cl (2 at 3.24, 1 at 3.25 and 4 at 3.41 Å) and 2 F at 3.50 Å", "Cd": "2 F at 2.21 Å (180° apart) and 4 Cl (2 at 2.58 and 2 at 2.64 Å) [CdF₂Cl₄ octahedron]", "Cl1": "2 Cd at 2.58 Å (180° apart) and 4 Rb at 3.24 Å", "Cl2": "1 Cd at 2.64 Å and 5 Rb (1 at 3.25 and 4 at 3.41 Å)", "F": "2 Cd at 2.21 Å (180° apart) and 4 Rb at 3.50 Å"}, "lowest_mixture_of_other_formulas": [{"formula": "Rb2CdCl2F2", "space_group": "I4/mmm", "share_of_atoms": 0.5, "formation_energy_eV_per_atom": -2.425, "structure_is_from": "Alexandria"}, {"formula": "Rb4CdCl6", "space_group": "R-3c", "share_of_atoms": 0.262, "formation_energy_eV_per_atom": -2.092, "structure_is_from": "the Materials Project"}, {"formula": "RbCdCl3", "space_group": "Pnma", "share_of_atoms": 0.238, "formation_energy_eV_per_atom": -1.829, "structure_is_from": "the Materials Project"}], "energy_above_that_mixture_meV_per_atom": 22}, "structure": {"cell": {"a": 4.421, "b": 5.165, "c": 16.505}, "sites": [["Rb", "4i", 0, 0, 0.3564], ["Cd", "2a", 0, 0, 0], ["Cl", "2d", 0.5, 0, 0.5], ["Cl", "4i", 0, 0, 0.1598], ["F", "2b", 0, 0.5, 0.5]], "relaxed_in": "r²SCAN+rVV10", "before_relaxation": {"source": "a calculated one from the Alexandria database", "space_group": "Immm", "cell": {"a": 4.56, "b": 5.278, "c": 16.788}, "sites": [["Rb", "4i", 0, 0, 0.3567], ["Cd", "2a", 0, 0, 0], ["Cl", "2d", 0.5, 0, 0.5], ["Cl", "4i", 0, 0, 0.1577], ["F", "2b", 0, 0.5, 0.5]]}}, "notes_on_the_results": {"notes": ["Through its 4 Cl and 2 F, Cd shares corners with 4 Cd (Cd–F/Cl–Cd 180°). That count leaves out Rb.", "No moments survive from a start with parallel spins.", "The band gap is indirect, from the zone-boundary point k = (0.5, 0.5, 0) to Γ. The least direct gap lies at Γ. Here k is in the reciprocal axes of the conventional cell."], "on_the_method": {"known_error": "On compounds with a large volume per atom in our tests, it missed measured formation enthalpies by 0.06 eV per atom and volumes by 1.7% on average. Its competing phases and elements may have used any of our builds. Put on one zero, their energies agreed within 0.13 meV per atom in nine of ten, but about one magnetic run in fifty ended in another state."}}, "run_times": {"relaxation_and_ground_state": ["The learned potential PET-MAD, first guess at the structure, which DFT may not use (7 atoms): 18 s on 4 vCPUs (AMD EPYC).", "r²SCAN+rVV10 single point, 2 runs (7 atoms): 6 s (64 k-points, spin-polarised) and 8 s (240 k-points) on 4 vCPUs (AMD EPYC).", "r²SCAN+rVV10 relaxation (7 atoms, 64 k-points, 5 steps): 9 s on 4 vCPUs (AMD EPYC).", "r²SCAN+rVV10 single point with band energies, 2 runs (7 atoms, 64 k-points): 9 s (bands at 60 k-points) and 9 s (bands at 9 k-points) on 4 vCPUs (AMD EPYC).", "Together these used 3.9 vCPU-minutes."]}}